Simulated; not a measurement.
{"formula": "Y3Ni4", "space_group": "Immm", "property": "electric field gradients and quadrupole couplings", "method": {"name": "r²SCAN", "program": "our DFT code", "known_error": "In our tests on 74 crystals, 83 quadrupole couplings of various elements lay typically 10% from the measured ones, and within 25% four times in five, though small ones can be far off."}, "notes": ["The gradients are for atoms at rest. Vzz is the tensor's principal value of largest size. A coupling is the size of eQVzz/h, for the isotope's tabulated quadrupole moment Q (Stone, IAEA, INDC(NDS)-0833, 2021). A site's number counts its element's sites in the structure's order."], "caution": "Some of these results are doubtful; see the notes after them.", "structure": {"cell": {"a": 3.89, "b": 3.935, "c": 17.2}, "sites": [["Y", "2a", 0, 0, 0], ["Y", "4j", 0.5, 0, 0.3167], ["Ni", "4i", 0, 0, 0.434], ["Ni", "4j", 0.5, 0, 0.1401]], "relaxed_in": "r²SCAN", "starting_structure": "a guess, made by putting other elements into another crystal's structure, and relaxing or resizing it with learned potentials"}, "values": {"sites": {"Y1": {"Vzz_1e21_V_per_m2": -4.12, "asymmetry": 0.5}, "Y2": {"Vzz_1e21_V_per_m2": -3.21, "asymmetry": 0.06}, "Ni1": {"Vzz_1e21_V_per_m2": -2.19, "asymmetry": 0.31, "Vzz_axis": "along b", "isotope": "61Ni", "quadrupole_coupling_size_MHz": 8.59, "highest_NQR_line_MHz": 4.36}, "Ni2": {"Vzz_1e21_V_per_m2": 1.9, "asymmetry": 0.62, "Vzz_axis": "along a", "isotope": "61Ni", "quadrupole_coupling_size_MHz": 7.45, "highest_NQR_line_MHz": 3.95}}}, "ground_state": {"method": "r²SCAN", "program": "our DFT code", "energy_above_hull_meV_per_atom": 8, "magnetic_order": "none"}, "notes_on_the_results": {"notes": ["By Löwdin's projections, Ni1's d orbitals hold 8.91 electrons, and dxy + dx²−y² − (dxz + dyz)/2 − dz² is −0.01, with z along the axis of Vzz; Ni2's d orbitals hold 8.90 electrons, and dxy + dx²−y² − (dxz + dyz)/2 − dz² is −0.06, with z along the axis of Vzz. These counts move charge from anions to cations, so they compare only between sites with like neighbours, and to about 0.03 electron. A positive imbalance makes Vzz more positive, but uneven p orbitals, which aren't counted, often outweigh it.", "The gradient at Ni1 and Ni2 is less sure than the known error says. In our repeats of gradients over 0.3 × 10²¹ V/m² that passed our other checks, our DFT code's and VASP's sizes differed by over a quarter at 17 of 48 sites of Ni and 12 of 44 of Ir, against 4% of all others.", "At Y1 and Y2, a coarser mesh of k-points may change the gradient by up to a quarter, or by 0.04 × 10²¹ V/m² where it is small.", "The remaining notes are on the crystal's structure and ground state.", "Learned potentials relaxed some other structures of this formula and put them higher, and DFT didn't calculate them, so one may still be lower."]}, "run_times": {"this_property": ["Our DFT code, r²SCAN single point with electric field gradients, 2 runs (7 atoms): 15 s (1,600 k-points) and 20 s (3,087 k-points) on 16 vCPUs (AMD EPYC).", "Our DFT code, r²SCAN single point (7 atoms, 675 k-points): 36 s on 4 vCPUs (AMD EPYC).", "Together these used 12 vCPU-minutes."]}}